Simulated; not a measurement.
{"formula": "Ca2(CN2)F2", "space_group": "P-3m1", "property": "lattice thermal conductivity", "of": {"temperature_K": 600}, "method": {"name": "the phonons' Boltzmann equation with three-phonon, four-phonon and isotope scattering, and wave-like tunnelling between branches, on forces from r²SCAN", "program": "The DFT code, phono3py 4.13 and FourPhonon 1.3, with our own scripts for the force constants", "known_error": "In our test of r²SCAN near 300 K on 7 crystals with such strongly damped phonons, it was typically a factor of 1.4 from the measured value, and mostly too low."}, "notes": ["The crystal is taken as perfectly ordered, and any mixing of its elements on one kind of site, as in a solid solution, would usually lower the conductivity, and greatly if their masses differ widely.", "The conductivity is a mean over directions, for the perfect lattice as it is at 0 K, whether or not that survives to this temperature.", "The force constants were fitted to the forces in 114 randomly displaced supercells, with Born charges found by perturbation theory with r²SCAN.", "The strongest bonds set the cubic forces' share, which says little of a loosely held atom.", "The carriers' medians are weighted by the heat that each mode carries, and that of the free path needn't be the product of the other two. These medians follow whichever modes still carry the heat, so more scattering can raise them.", "Branches are counted from the lowest at each wavevector.", "The phonons' mesh has 1,575 wavevectors, and a listed mode's share of the heat is that of all its equivalent wavevectors together. The modes nearest Γ also stand for the longer waves that the mesh misses, so their shares, and those of the lowest frequencies, depend on the mesh. The four-phonon rates are sampled at random, so the lifetime and share of a mode that is scattered mostly that way can be far off.", "Tunnelling between branches is in the conductivity, and is left out of the shares of the heat and of the medians.", "Wavevectors q are in the reciprocal axes of the conventional cell.", "The remaining notes are on the crystal's structure and ground state.", "The gap in r²SCAN is typically 20 to 30% too narrow, by our tests."], "caution": "Some of these results are doubtful; see the notes after them.", "structure": {"cell": {"a": 3.751, "c": 8.11}, "sites": [["Ca", "2d", "1/3", "2/3", 0.3005], ["C", "1a", 0, 0, 0], ["N", "2c", 0, 0, 0.1514], ["F", "2d", "1/3", "2/3", 0.5953]], "relaxed_in": "r²SCAN", "starting_structure": "a calculated one, made by putting other elements into a structure from the Materials Project or the Crystallography Open Database and relaxing it with the learned potential PET-OMat"}, "values": {"conductivity_W_per_m_K": 3.3, "conductivity_by_axis_W_per_m_K": {"a": 3.7, "b": 3.7, "c": 2.4}, "isotopically_pure_conductivity_W_per_m_K": 3.3, "conductivity_in_100_nm_grains_W_per_m_K": 3.0, "conductivity_by_axis_within_one_100_nm_grain_W_per_m_K": {"a": 3.4, "b": 3.4, "c": 2.3}, "frequency_below_which_heat_is_carried_in_100_nm_grains_cm-1": {"50%": 122, "90%": 242}, "percent_of_heat_by_the_lowest_three_branches_in_100_nm_grains": 64, "lattice_thermal_diffusivity_mm2_per_s": 1.3, "isochoric_heat_capacity_MJ_per_m3_K": 2.61, "heat_carriers": {"median_free_path_nm": 4.6, "median_speed_km_per_s": 3.4, "median_lifetime_ps": 1.3, "percent_of_heat_capacity_that_carries_half_the_heat": 3.8}, "frequency_below_which_heat_is_carried_cm-1": {"50%": 115, "90%": 237}, "percent_of_heat_by_frequency_cm-1": {"0 to 50": 18, "50 to 100": 26, "100 to 150": 22, "150 to 200": 16, "200 to 250": 10, "250 to 300": 5, "over 300": 3}, "percent_of_heat_by_branch": {"1": 21, "2": 24, "3": 20, "4": 9, "5": 8, "6": 4, "7 to 21": 13}, "modes_that_carry_the_most_heat": [{"branch": 3, "at": "q = (1/15, 0, 0)", "equivalent_wavevectors": 6, "frequency_cm-1": 45, "speed_km_per_s": 6.5, "lifetime_ps": 8.2, "percent_of_heat": 3.8}, {"branch": 2, "at": "q = (1/15, 0, 0)", "equivalent_wavevectors": 6, "frequency_cm-1": 25, "speed_km_per_s": 3.6, "lifetime_ps": 16, "percent_of_heat": 2.4}, {"branch": 1, "at": "q = (1/15, 0, 0)", "equivalent_wavevectors": 6, "frequency_cm-1": 15, "speed_km_per_s": 2.8, "lifetime_ps": 18, "percent_of_heat": 1.6}, {"branch": 3, "at": "q = (1/15, 0, 1/7)", "equivalent_wavevectors": 6, "frequency_cm-1": 57, "speed_km_per_s": 6.2, "lifetime_ps": 4.3, "percent_of_heat": 1.5}, {"branch": 3, "at": "q = (0, 1/15, 1/7)", "equivalent_wavevectors": 6, "frequency_cm-1": 59, "speed_km_per_s": 6.3, "lifetime_ps": 3.4, "percent_of_heat": 1.2}, {"branch": 3, "at": "q = (1/15, 1/15, 1/7)", "equivalent_wavevectors": 12, "frequency_cm-1": 84, "speed_km_per_s": 6.1, "lifetime_ps": 2.1, "percent_of_heat": 1.2}, {"branch": 2, "at": "q = (1/15, 1/15, 1/7)", "equivalent_wavevectors": 12, "frequency_cm-1": 46, "speed_km_per_s": 3.6, "lifetime_ps": 5.7, "percent_of_heat": 1.1}, {"branch": 3, "at": "q = (1/15, 1/15, 0)", "equivalent_wavevectors": 6, "frequency_cm-1": 77, "speed_km_per_s": 6.3, "lifetime_ps": 3.1, "percent_of_heat": 1.0}], "heat_capacity_weighted_anharmonic_linewidth_percent_of_frequency": 4.9, "that_linewidth_without_four_phonon_scattering_percent": 2.6, "cubic_forces_at_classical_thermal_displacements_percent_of_harmonic": 24, "four_phonon_percent_of_heat_carrying_phonons_scattering": 34, "tunnelling_percent_of_conductivity": 16}, "ground_state": {"method": "r²SCAN", "program": "dft", "energy_above_hull_meV_per_atom": 11, "magnetic_order": "none"}, "notes_on_the_results": {"notes": ["The conductivity would be 68% higher without four-phonon scattering, and 2% lower in the relaxation-time approximation. The rise without four-phonon scattering is more than those collisions' share suggests, partly since it rests on modes with little other scattering, which are sampled coarsely.", "Our own correction for the longest sound waves, which phono3py's mesh samples poorly, gives 6% of the conductivity.", "The grains' walls are taken to scatter every phonon. The conductivity in grains includes 0.53 W/(m K) of tunnelling, which was calculated again with the walls' scattering added to the modes' widths. The values by axis within one grain include tunnelling.", "Tunnelling isn't calculated again for the mean values without four-phonon scattering and with one isotope of each element, but is held at 0.53 W/(m K).", "By the fitted force constants, the lowest optical mode at Γ is 107 cm⁻¹, moving the atoms mostly perpendicular to c, with 63% of its kinetic energy on Ca, 27% on N and 10% on F; and the lowest mode of the waves that double the cell, at A, is 36 cm⁻¹, moving the atoms mostly perpendicular to c, with 54% of its kinetic energy on Ca, 26% on F and 20% on N. Under 40 cm⁻¹ the fit can be off by tens of cm⁻¹, and can hide a weak instability. A mode can be low because its atoms are heavy, so these shares needn't show which atom is held most loosely. But a separate calculation by frozen waves gave 23 cm⁻¹ for the lowest mode of the waves that double the cell. So at least one of the two calculations is off there, and the conductivity may be too.", "At 600 K its phonons are strongly damped. Heat then also shifts their frequencies, which is left out, and can change the value by a third or more.", "A separate calculation of its harmonic spectrum, by frozen waves, found no imaginary mode at its own wavevectors."]}, "run_times": {"this_property": ["Drawing of randomly displaced supercells: 1 s on 4 vCPUs (Intel Xeon).", "r²SCAN single point, 118 runs: from 5 s (28 atoms, 8 k-points) to 18 s (35 atoms, 12 k-points) on 4 vCPUs, summing to 21 min.", "r²SCAN DFPT permittivity and Born charges with their ground state (7 atoms, 108 k-points, further k-points of its own for the field's response): 11 s on 4 vCPUs (AMD EPYC).", "phono3py and FourPhonon, phonon Boltzmann transport with three-phonon scattering and randomly sampled four-phonon processes, after a fit of force constants to given forces (7 atoms, 1,575 three-phonon q-points): 3.9 min on 16 vCPUs (AMD EPYC).", "Together these used 2.5 vCPU-hours."]}}